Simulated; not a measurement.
{"formula": "Li3Ho2ErSe6", "space_group": "C2/m", "property": "relaxed structure and formation energy", "method": {"name": "r²SCAN", "program": "our DFT code", "known_error": "On compounds of trivalent lanthanides with 4f in the core in our tests, it missed measured volumes by 1.5% and five formation enthalpies by 0.1 eV per atom on average. Its competing phases and elements may have used any of our builds. Put on one zero, their energies agreed within 0.13 meV per atom in nine of ten, but about one magnetic run in fifty ended in another state."}, "notes": ["A learned potential took the relaxation's first steps, and DFT finished it. No distortion of lower symmetry was looked for, except any that an order of spins or orbitals brings, so the crystal may be unstable against one.", "The hull is built from a list of measured and predicted phases of these elements, in the same method. Most of those were relaxed by a learned potential and then loosely by DFT, which in a few left the potential's cell as it was.", "A label such as Li1 counts that element's sites, in the structure's order.", "The formation energy is relative to bcc Li, hcp Ho (taken without spin, though weak 5d moments would lower that metal by about 20 meV per atom in r²SCAN with 4f frozen), hcp Er (taken without spin, though weak 5d moments would lower that metal by about 20 meV per atom in r²SCAN with 4f frozen) and trigonal Se.", "Our list of phases has no other structure of this formula, so none was compared.", "Ho and Er are calculated as trivalent, with their 4f electrons held in the core, so those moments and levels are left out. Their PAW files are pslibrary's, regenerated with an added f projector that was set by agreement with VASP.", "Holding 4f in the core leaves false steps in formation energy from one lanthanide to the next. The energy above the hull mostly cancels these steps. A frozen 4f shell overstates the lanthanides' contraction. In our r²SCAN tests against measured cells, insulators' volumes were typically 2% too large with Pr or Nd and 1 to 2% too small with Dy to Tm, against 0.5% too large with Y, La or Lu.", "The gap in r²SCAN is usually too narrow, but the 4f levels that are left out, above all Pr's and Tb's, can really lie inside a wide gap, and make the real one narrower still."], "structure": {"cell": {"a": 6.98, "b": 12.088, "c": 6.884, "beta": 109.72}, "sites": [["Li", "2a", 0, 0, 0], ["Li", "4g", 0, 0.3337, 0], ["Ho", "4h", 0, 0.1667, 0.5], ["Er", "2d", 0, 0.5, 0.5], ["Se", "4i", 0.2509, 0, 0.7499], ["Se", "8j", 0.2506, 0.1661, 0.2499]], "relaxed_in": "r²SCAN", "before_relaxation": {"source": "a calculated one from the Alexandria database", "space_group": "C2/m", "cell": {"a": 7.01, "b": 12.142, "c": 6.899, "beta": 109.8}, "sites": [["Li", "2a", 0, 0, 0], ["Li", "4g", 0, 0.3334, 0], ["Ho", "4h", 0, 0.1667, 0.5], ["Er", "2d", 0, 0.5, 0.5], ["Se", "4i", 0.2517, 0, 0.7519], ["Se", "8j", 0.2498, 0.1662, 0.2479]]}}, "values": {"formation_energy_eV_per_atom": -1.963, "energy_above_hull_meV_per_atom": 0, "band_gap_eV": 2.01, "gap_is_direct": false, "least_direct_gap_eV": 2.57, "density_g_per_cm3": 6.02, "volume_Å3_per_atom": 22.78, "magnetic_order_without_4f_moments": "none", "dimensions_of_bonding": 3, "is_polar": false, "nearest_neighbours_Å": {"Er–Se": 2.83, "Li–Se": 2.83, "Ho–Se": 2.84}, "neighbours": {"Li1": "6 Se (4 at 2.83 and 2 at 2.84 Å) [LiSe₆ octahedron]", "Li2": "6 Se (4 at 2.83 and 2 at 2.84 Å) [LiSe₆ octahedron]", "Ho": "6 Se at 2.84 Å [HoSe₆ octahedron]", "Er": "6 Se at 2.83 Å [ErSe₆ octahedron]", "Se1": "1 Er at 2.83 Å, 3 Li (2 at 2.83 and 1 at 2.84 Å) and 2 Ho at 2.84 Å", "Se2": "1 Er at 2.83 Å, 3 Li (2 at 2.83 and 1 at 2.84 Å) and 2 Ho at 2.84 Å"}, "shortest_distances_of_other_pairs_Å": {"Li–Er": 3.99, "Li–Ho": 3.99}, "lowest_mixture_of_other_formulas": [{"formula": "LiHoSe2", "space_group": "R-3m", "share_of_atoms": 0.667, "formation_energy_eV_per_atom": -1.963, "structure_is_from": "the Materials Project"}, {"formula": "LiErSe2", "space_group": "R-3m", "share_of_atoms": 0.333, "formation_energy_eV_per_atom": -1.961, "structure_is_from": "the Materials Project"}], "energy_above_that_mixture_meV_per_atom": 0}, "notes_on_the_results": {"notes": ["Through its 6 Se, each Li shares edges with 6 Li, 4 Ho and 2 Er, and corners with 4 Ho and 2 Er. Through its 6 Se, Ho shares edges with 6 Li, 3 Ho and 3 Er, and corners with 6 Li. Through its 6 Se, Er shares edges with 6 Li and 6 Ho, and corners with 6 Li.", "No moments survive from a start with parallel spins.", "The band gap is indirect, from a point near k = (0.06, 0.08, −0.01) to the zone-boundary point k = (0, 1, 0). The least direct gap lies at a point near k = (0.01, 0.75, 0). Here k is in the reciprocal axes of the conventional cell."]}, "run_times": {"relaxation_and_ground_state": ["The learned potential PET-OMat, first guess at the structure, which DFT may not use (12 atoms): 8 s on 4 vCPUs (Intel Xeon).", "Our DFT code, r²SCAN single point, 2 runs (12 atoms): 29 s (135 k-points) and 33 s (36 k-points, spin-polarised) on 4 vCPUs (Intel Xeon).", "Our DFT code, r²SCAN relaxation (12 atoms, 36 k-points, 5 steps): 24 s on 4 vCPUs (Intel Xeon).", "Our DFT code, r²SCAN single point with band energies (12 atoms, 36 k-points, bands at 65 k-points): 14 s on 16 vCPUs (Intel Xeon).", "Our DFT code, r²SCAN single point with band energies, 2 runs (12 atoms, 36 k-points): 21 s (bands at 30 k-points) and 23 s (bands at 32 k-points) on 4 vCPUs (Intel Xeon).", "Together these used 13 vCPU-minutes."]}}